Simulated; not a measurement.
{"material": "amorphous SiO₂/largely crystalline HfO₂ with an oxide layer of 50% Nb and 50% Zr", "family": "dipole layers between amorphous silica and largely crystalline hafnia", "design": {"dopant": "Nb", "codopant": "Zr", "share": 50}, "added_cations_1e14_per_cm2": {"Nb": 3.63, "Zr": 3.63}, "method": "Learned potentials made this structure. NEP89 quenched the two films, and PET-MAD relaxed them, and then, with every mass set to 25 u, melted the middle of the stack at 5000 K, held it at 3200 K for 4.5 ps, cooled it to 1400 K in 9 ps and then to 100 K, and relaxed it. r²SCAN at 500 eV (PAW, Γ point, dipole correction) then relaxed it for up to 12 steps, towards 0.12 eV/Å. Atoms tagged 0 stayed where the potentials put them, and those tagged 2 moved as one body. The undoped stacks' and crystalline oxides' values were calculated beforehand in the DFT code, with the same PAW files. A threshold shift is the vacuum step of a blank, which is the same stack with a layer of HfO₂, less this stack's.", "check_against_measurements": "This method missed its check: for six elements, differences between mean shifts were 0.32 V off, where 0.25 was allowed and predicting no change gives 0.44. That supports a large change's direction, and not its size. The other quantities are unchecked. No measured shift was compared for Nb. No measured shift was compared for Zr.", "limits": "There is no silicon channel, gate metal or fixed charge, and the layer was put at the interface by hand. The potentials have no explicit long-range electrostatics. PET-MAD's energies favour large dipoles more than r²SCAN's do, so it probably exaggerates differences between layers. The slab's free faces can set its gap. The melt's height is fixed by an assumed volume for each oxide, which the added thickness mostly repeats.", "note": "This is one small glass. Its step scatters from glass to glass by 0.6 to 1.2 V, depending on the layer, so only the mean of many is a prediction. A state's shares are as the DFT code divides it among the atoms, and another division would give other shares.", "zero_of_the_shifts": "The blank only adds HfO₂ to HfO₂, which should shift nothing, yet its vacuum step lies 0.26 ± 0.05 V from that of the stack with no layer, for an unknown cause. So the zero of these shifts is unsure by about that much, and those from the blank were mostly more negative than the measured ones. This layer's mean shift is negative from the blank and positive from the stack with no layer, so the calculation doesn't show which way it moves a threshold.", "threshold_shift_of_all_cells_V": {"mean": -0.132, "standard_error": 0.067, "cells": 126, "mean_from_the_stack_with_no_layer": 0.133}, "r2SCAN": {"vacuum_step_hafnia_less_silica_eV": -1.23, "slab_gap_eV": 3.11, "highest_filled_state_shares": {"O": 0.94, "Si": 0.0, "Hf": 0.06, "Nb": 0.0, "Zr": 0.0}, "lowest_empty_state_shares": {"O": 0.3, "Si": 0.0, "Hf": 0.02, "Nb": 0.63, "Zr": 0.03}, "threshold_shift_V": -0.036, "largest_force_left_eV_per_angstrom": 0.051, "dopants": {"Nb": {"effective_coordination_number": 4.96, "oxygen_bond_angstrom": 1.939, "share_of_its_oxygens_on_Si": 0.11, "share_of_its_oxygens_on_Hf": 0.63}, "Zr": {"effective_coordination_number": 5.23, "oxygen_bond_angstrom": 2.083, "share_of_its_oxygens_on_Si": 0.41, "share_of_its_oxygens_on_Hf": 0.5}}, "Si_O_Si_bridges": 43, "oxygens_on_one_Si": 10, "O_O_bonds": 0}, "structure_from_the_learned_potentials": {"cell_angstrom": [10.5, 10.5, 30.0], "elements": "O O Si O O O O O O Si Si O Si Si Si O O O Si O O O Si O O O Si Si O O Si O O O Si O Si O O Si O O O O O Si O Si O Si Si O O Si Si Si O O O O O Si O O O O Si Si O O O O Hf O O Hf Hf O O Hf O O O Hf O O O O O O O O O Hf O O O Hf Hf O O Hf O Hf O O Hf O Hf O Hf O O O Hf O Hf Hf O O O O O Hf Hf O Hf Hf Hf Hf O O O O O O Hf O O O O Hf O O O Nb O O O O Nb O O Nb O Zr Zr O O Zr O O Zr O O O O O Nb O", "tags": "01111011100000101111101111100001011011100010001001100011011011101101010121122121111122211211222211222111122221212111122222112112111111221122222211111111111111111111111111", "positions_angstrom": [[4.499, 5.243, 8.306], [1.835, 2.456, 10.016], [1.994, 4.626, 13.534], [4.798, 6.825, 13.61], [3.62, 8.305, 12.073], [5.368, 9.921, 8.136], [4.002, 2.276, 11.45], [9.845, 3.424, 9.651], [8.166, 4.63, 11.242], [0.792, 3.009, 8.957], [7.914, 2.068, 6.682], [8.447, 5.785, 8.816], [2.76, 0.124, 5.942], [0.438, 2.083, 6.172], [9.212, 4.898, 10.043], [2.792, 8.955, 5.528], [1.65, 6.006, 12.704], [9.745, 7.108, 12.696], [0.539, 6.724, 11.753], [7.967, 8.343, 17.49], [10.02, 0.848, 12.45], [0.823, 3.657, 5.787], [4.988, 7.424, 12.075], [6.008, 1.182, 10.124], [0.401, 9.1, 13.578], [6.484, 2.733, 12.191], [0.454, 0.887, 15.471], [3.788, 9.513, 8.329], [1.086, 4.467, 8.238], [6.609, 2.054, 5.677], [2.963, 7.455, 6.359], [5.057, 6.407, 10.799], [4.731, 3.863, 6.052], [0.772, 2.134, 16.385], [4.604, 5.098, 9.913], [4.02, 1.155, 5.523], [2.702, 3.19, 11.157], [1.916, 10.354, 11.806], [6.271, 8.388, 12.236], [8.201, 5.135, 7.359], [9.337, 1.757, 5.929], [6.716, 5.608, 6.79], [1.448, 0.847, 14.211], [8.079, 3.522, 7.386], [2.84, 0.066, 7.561], [6.01, 0.874, 8.552], [5.634, 3.859, 10.082], [5.057, 2.26, 6.21], [9.622, 5.495, 6.588], [8.834, 1.398, 13.423], [5.523, 2.491, 10.95], [3.342, 8.028, 7.836], [1.396, 0.926, 5.482], [5.08, 5.308, 6.777], [2.516, 9.007, 11.137], [7.569, 3.889, 12.546], [7.493, 1.018, 7.873], [9.37, 1.05, 14.983], [0.322, 8.834, 19.271], [1.676, 6.366, 6.376], [3.189, 4.627, 10.552], [9.848, 7.965, 14.081], [10.439, 5.792, 10.589], [4.261, 6.503, 5.979], [3.339, 9.531, 9.868], [1.526, 6.959, 17.571], [0.707, 5.04, 6.726], [0.824, 0.02, 12.951], [0.707, 1.94, 7.754], [1.777, 3.416, 12.452], [5.08, 1.998, 7.822], [7.506, 0.539, 13.219], [9.115, 4.714, 22.979], [7.014, 0.005, 19.406], [7.746, 2.89, 18.711], [3.864, 2.127, 24.085], [7.364, 2.128, 24.087], [6.002, 8.298, 15.785], [5.613, 6.076, 24.46], [0.302, 0.599, 19.892], [4.987, 0.586, 18.2], [5.713, 5.01, 20.902], [8.854, 7.494, 20.608], [8.595, 9.962, 16.491], [0.36, 8.851, 22.703], [9.116, 3.272, 24.509], [3.863, 8.85, 22.7], [2.368, 7.197, 20.49], [5.508, 2.003, 20.678], [3.868, 6.128, 22.501], [7.302, 5.589, 18.514], [3.476, 9.095, 19.156], [7.358, 8.849, 22.702], [9.108, 9.963, 22.986], [7.362, 6.13, 22.501], [9.109, 0.828, 24.459], [0.397, 5.602, 19.504], [0.368, 7.269, 20.585], [5.611, 9.966, 22.99], [7.368, 3.6, 22.693], [2.113, 3.27, 24.503], [9.682, 3.8, 19.24], [5.218, 9.672, 20.958], [4.466, 3.603, 20.182], [8.844, 4.755, 20.836], [0.364, 6.131, 22.5], [5.616, 4.716, 22.978], [5.612, 0.831, 24.466], [0.36, 7.373, 24.089], [9.401, 2.137, 20.472], [3.862, 7.374, 24.089], [6.821, 0.311, 15.994], [9.108, 8.518, 24.514], [4.677, 9.852, 14.373], [6.104, 7.088, 17.435], [2.045, 10.494, 20.873], [7.382, 6.098, 20.425], [0.362, 2.127, 24.083], [2.112, 6.074, 24.456], [3.866, 3.598, 22.691], [2.112, 0.828, 24.456], [0.36, 0.879, 22.5], [6.736, 5.586, 16.244], [7.503, 1.491, 20.454], [7.358, 7.374, 24.09], [2.238, 8.159, 15.372], [2.48, 5.741, 18.943], [2.112, 9.962, 22.984], [8.308, 9.069, 19.392], [4.348, 7.88, 20.38], [4.351, 6.556, 18.785], [6.024, 3.246, 15.841], [10.178, 7.014, 15.333], [9.152, 10.196, 20.9], [3.87, 0.879, 22.502], [2.112, 8.517, 24.512], [3.901, 0.41, 20.071], [3.557, 1.792, 16.356], [7.359, 0.88, 22.503], [0.364, 3.6, 22.689], [5.609, 8.521, 24.518], [2.116, 4.714, 22.978], [9.112, 6.076, 24.458], [5.614, 3.274, 24.504], [2.723, 4.527, 20.548], [2.19, 2.365, 17.642], [5.149, 3.932, 18.306], [1.766, 0.417, 18.23], [4.366, 6.461, 16.138], [3.292, 2.218, 19.256], [4.009, 8.051, 15.087], [0.298, 9.937, 16.225], [0.986, 4.533, 14.78], [6.761, 3.946, 17.426], [8.714, 3.002, 13.305], [5.315, 4.98, 14.779], [0.426, 5.503, 16.387], [9.528, 4.445, 17.285], [2.088, 4.301, 17.495], [6.618, 9.427, 13.914], [6.802, 4.947, 13.468], [1.278, 7.964, 10.978], [1.822, 8.992, 17.457], [3.771, 9.382, 16.715], [9.281, 0.128, 18.236], [0.74, 2.536, 19.043], [6.411, 7.776, 19.591], [3.521, 4.503, 14.049], [4.892, 0.423, 16.446], [8.523, 8.804, 14.606]]}, "structure_after_r2SCAN": {"cell_angstrom": [10.5, 10.5, 30.0], "elements": "O O Si O O O O O O Si Si O Si Si Si O O O Si O O O Si O O O Si Si O O Si O O O Si O Si O O Si O O O O O Si O Si O Si Si O O Si Si Si O O O O O Si O O O O Si Si O O O O Hf O O Hf Hf O O Hf O O O Hf O O O O O O O O O Hf O O O Hf Hf O O Hf O Hf O O Hf O Hf O Hf O O O Hf O Hf Hf O O O O O Hf Hf O Hf Hf Hf Hf O O O O O O Hf O O O O Hf O O O Nb O O O O Nb O O Nb O Zr Zr O O Zr O O Zr O O O O O Nb O", "tags": "01111011100000101111101111100001011011100010001001100011011011101101010121122121111122211211222211222111122221212111122222112112111111221122222211111111111111111111111111", "positions_angstrom": [[4.499, 5.243, 8.306], [1.848, 2.483, 10.024], [2.18, 4.633, 13.544], [4.99, 6.848, 13.646], [3.774, 8.299, 12.093], [5.368, 9.921, 8.136], [4.068, 2.278, 11.421], [9.857, 3.443, 9.656], [8.203, 4.659, 11.247], [0.792, 3.009, 8.957], [7.914, 2.068, 6.682], [8.447, 5.785, 8.816], [2.76, 0.124, 5.942], [0.438, 2.083, 6.172], [9.244, 4.928, 10.047], [2.792, 8.955, 5.528], [1.797, 5.978, 12.679], [9.923, 7.122, 12.771], [0.659, 6.706, 11.77], [8.194, 8.465, 17.552], [10.225, 0.858, 12.48], [0.823, 3.657, 5.787], [5.142, 7.42, 12.096], [6.055, 1.182, 10.122], [0.625, 9.122, 13.631], [6.565, 2.732, 12.188], [0.696, 0.974, 15.498], [3.788, 9.513, 8.329], [1.086, 4.467, 8.238], [6.609, 2.054, 5.677], [2.963, 7.455, 6.359], [5.157, 6.388, 10.822], [4.731, 3.863, 6.052], [1.055, 2.214, 16.409], [4.668, 5.1, 9.914], [4.02, 1.155, 5.523], [2.763, 3.189, 11.15], [2.101, 10.352, 11.839], [6.436, 8.381, 12.24], [8.201, 5.135, 7.359], [9.337, 1.757, 5.929], [6.716, 5.608, 6.79], [1.668, 0.892, 14.225], [8.079, 3.522, 7.386], [2.84, 0.066, 7.561], [6.01, 0.874, 8.552], [5.704, 3.862, 10.066], [5.057, 2.26, 6.21], [9.622, 5.495, 6.588], [9.038, 1.417, 13.438], [5.595, 2.5, 10.945], [3.342, 8.028, 7.836], [1.396, 0.926, 5.482], [5.08, 5.308, 6.777], [2.646, 8.986, 11.175], [7.666, 3.874, 12.546], [7.493, 1.018, 7.873], [9.608, 1.137, 15.005], [0.67, 8.96, 19.313], [1.676, 6.366, 6.376], [3.257, 4.625, 10.555], [10.07, 8.0, 14.138], [10.478, 5.819, 10.609], [4.261, 6.503, 5.979], [3.405, 9.51, 9.874], [1.818, 7.056, 17.628], [0.707, 5.04, 6.726], [1.028, 0.04, 12.993], [0.707, 1.94, 7.754], [1.908, 3.405, 12.495], [5.08, 1.998, 7.822], [7.718, 0.541, 13.24], [9.438, 4.885, 23.032], [7.296, 0.148, 19.514], [8.053, 3.039, 18.8], [4.186, 2.298, 24.137], [7.686, 2.299, 24.139], [6.238, 8.327, 15.791], [5.935, 6.247, 24.512], [0.614, 0.724, 19.944], [5.294, 0.652, 18.18], [6.023, 5.144, 20.953], [9.171, 7.619, 20.64], [8.853, 10.048, 16.532], [0.682, 9.021, 22.756], [9.439, 3.442, 24.561], [4.186, 9.02, 22.753], [2.682, 7.298, 20.532], [5.818, 2.116, 20.725], [4.19, 6.299, 22.554], [7.591, 5.724, 18.545], [3.765, 9.199, 19.2], [7.68, 9.019, 22.754], [9.43, 10.133, 23.039], [7.684, 6.3, 22.554], [9.431, 0.999, 24.512], [0.726, 5.716, 19.55], [0.68, 7.386, 20.619], [5.934, 10.137, 23.042], [7.69, 3.77, 22.746], [2.435, 3.44, 24.555], [10.008, 3.918, 19.309], [5.496, 9.802, 21.001], [4.77, 3.717, 20.265], [9.164, 4.895, 20.887], [0.686, 6.301, 22.552], [5.938, 4.887, 23.03], [5.934, 1.002, 24.518], [0.683, 7.544, 24.142], [9.731, 2.27, 20.539], [4.184, 7.545, 24.142], [7.077, 0.359, 16.001], [9.43, 8.688, 24.566], [4.935, 9.904, 14.407], [6.378, 7.188, 17.49], [2.368, 10.66, 20.915], [7.694, 6.22, 20.467], [0.684, 2.297, 24.136], [2.434, 6.245, 24.508], [4.188, 3.769, 22.744], [2.434, 0.998, 24.509], [0.682, 1.05, 22.553], [6.944, 5.672, 16.282], [7.817, 1.654, 20.509], [7.68, 7.544, 24.143], [2.467, 8.229, 15.413], [2.807, 5.849, 18.967], [2.434, 10.132, 23.037], [8.564, 9.205, 19.46], [4.641, 8.007, 20.448], [4.665, 6.696, 18.818], [6.275, 3.319, 15.935], [10.428, 7.089, 15.408], [9.474, 10.323, 20.944], [4.192, 1.05, 22.555], [2.434, 8.688, 24.565], [4.215, 0.52, 20.049], [3.83, 1.861, 16.365], [7.681, 1.05, 22.556], [0.686, 3.77, 22.742], [5.931, 8.691, 24.571], [2.438, 4.884, 23.03], [9.434, 6.247, 24.51], [5.937, 3.444, 24.557], [3.03, 4.646, 20.593], [2.49, 2.452, 17.661], [5.451, 4.091, 18.39], [2.087, 0.533, 18.275], [4.564, 6.514, 16.179], [3.632, 2.352, 19.255], [4.232, 8.093, 15.127], [0.56, 10.037, 16.276], [1.22, 4.594, 14.831], [7.05, 4.058, 17.484], [8.852, 3.007, 13.259], [5.492, 5.011, 14.848], [0.718, 5.588, 16.442], [9.823, 4.557, 17.356], [2.401, 4.4, 17.538], [6.849, 9.412, 13.917], [6.949, 4.916, 13.522], [1.406, 7.95, 11.012], [2.087, 9.091, 17.511], [4.032, 9.434, 16.742], [9.541, 0.219, 18.272], [1.053, 2.637, 19.074], [6.711, 7.897, 19.673], [3.722, 4.523, 14.034], [5.158, 0.477, 16.426], [8.755, 8.848, 14.658]]}, "run_times": ["melt and quench of 2 cells with the learned potential PET-MAD, 64 runs (170 atoms): 2,002 to 7,638 s each on 4 vCPUs (AMD EPYC, Intel Xeon).", "r²SCAN relaxation, 128 runs (170 atoms): 120 to 1,322 s each on 16 vCPUs (AMD EPYC, Intel Xeon).", "HSE06 single point, 4 runs (170 atoms): 693 to 792 s each on 16 vCPUs (AMD EPYC)."]}